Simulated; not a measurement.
{"series": "Reduction of Ni(III) with n × ammonia, at a net charge of +3, to Ni(II), with no proton", "what_changes": "the number of ligands, n", "about": "These values are gathered from the members' own records, and the series may have further members that aren't given here. A pair of members is compared in the methods that have both. The methods disagree on it if two put it in opposite orders, each by more than any stated margin, and it's otherwise too close to tell if one is within that margin. Signs are counted likewise. A percentage is null where the mean size is within the margin. Agreement between methods doesn't show that they're right.", "quantities": [{"quantity": "standard potential against the hydrogen electrode, in V, with 12 outer waters", "methods_and_checks": ["Single points in def2-TZVPD and SMD water, with any CCSD(T) in a local approximation (DLPNO) and near its basis limit, on B3LYP-D4's structures and vibrations of the lowest forms that a learned potential proposed, at 25 °C. Any CCSD(T) has ωB97M-V's outer waters. All methods share their arrangements, which scatter by about 6 kJ/mol a solute, so small differences between members may be chance. Against 76 potentials that were measured, or follow from measured constants, ωB97M-V's values with 12 outer waters were 0.20 V off on average (34% of their mean size), with a mean error of +0.12. The other methods' average misses were: PBE0-D3(BJ) 0.19, r²SCAN-D4 0.31, CCSD(T) 0.08 (on 12). Between like-charged cases that differ only in the ion or the ligand, the 104 changes were off by 35% of their measured mean size, and 96% of the 83 of 0.2 V or more had the right sign. Within one oxidation state, the 46 changes were off by 14% of their measured mean size, and 100% of the 35 of 0.2 V or more had the right sign. The check of ωB97M-V, whose marks were 0.3 V, 50% and 85%, was passed."], "members": [{"member": "n = 1", "note": "[Ni(NH₃)(H₂O)₅]³⁺ + e⁻ ⇌ [Ni(NH₃)(H₂O)₅]²⁺.", "ωB97M-V": 2.57, "PBE0-D3(BJ)": 2.56, "r²SCAN-D4": 1.83}, {"member": "n = 2", "note": "[Ni(NH₃)₂(H₂O)₄]³⁺ + e⁻ ⇌ [Ni(NH₃)₂(H₂O)₄]²⁺.", "ωB97M-V": 2.37, "PBE0-D3(BJ)": 2.28, "r²SCAN-D4": 1.64}, {"member": "n = 3", "note": "[Ni(NH₃)₃(H₂O)₃]³⁺ + e⁻ ⇌ [Ni(NH₃)₃(H₂O)₃]²⁺.", "ωB97M-V": 2.11, "PBE0-D3(BJ)": 2.1, "r²SCAN-D4": 1.51}, {"member": "n = 4", "note": "[Ni(NH₃)₄(H₂O)₂]³⁺ + e⁻ ⇌ [Ni(NH₃)₄(H₂O)₂]²⁺.", "ωB97M-V": 1.77, "PBE0-D3(BJ)": 1.67, "r²SCAN-D4": 1.11}, {"member": "n = 5", "note": "[Ni(NH₃)₅(H₂O)]³⁺ + e⁻ ⇌ [Ni(NH₃)₅(H₂O)]²⁺.", "ωB97M-V": 1.65, "PBE0-D3(BJ)": 1.63, "r²SCAN-D4": 1.07}, {"member": "n = 6", "note": "[Ni(NH₃)₆]³⁺ + e⁻ ⇌ [Ni(NH₃)₆]²⁺.", "ωB97M-V": 1.55, "PBE0-D3(BJ)": 1.44, "r²SCAN-D4": 0.88}], "agreement": {"margin": 0.05, "all methods": {"on_each_member's_sign": {"agree": 6, "disagree": 0}, "on_each_pair's_order": {"agree": 14, "disagree": 0, "too_close_to_tell": 1}}, "PBE0-D3(BJ) against ωB97M-V": {"on_each_member's_sign": {"agree": 6, "disagree": 0}, "on_each_pair's_order": {"agree": 14, "disagree": 0, "too_close_to_tell": 1}, "mean_difference": -0.0567, "mean_absolute_difference_as_percent_of_the_mean_size": 2.8, "mean_absolute_difference_in_changes_between_members_as_percent_of_their_mean_size": 11.1}, "r²SCAN-D4 against ωB97M-V": {"on_each_member's_sign": {"agree": 6, "disagree": 0}, "on_each_pair's_order": {"agree": 14, "disagree": 0, "too_close_to_tell": 1}, "mean_difference": -0.663, "mean_absolute_difference_as_percent_of_the_mean_size": 33.1, "mean_absolute_difference_in_changes_between_members_as_percent_of_their_mean_size": 15.8}}}, {"quantity": "standard potential against the hydrogen electrode, in V, with no outer waters", "methods_and_checks": ["Single points in def2-TZVPD and SMD water, with any CCSD(T) in a local approximation (DLPNO) and near its basis limit, on B3LYP-D4's structures and vibrations of the lowest forms that a learned potential proposed, at 25 °C. Each species' form was chosen by ωB97M-V, allowing for outer waters, and so needn't be its lowest without them, or in another method. Against 76 potentials that were measured, or follow from measured constants, ωB97M-V's values with no outer waters were 0.47 V off on average (83% of their mean size), with a mean error of +0.43. The other methods' average misses were: PBE0-D3(BJ) 0.36, r²SCAN-D4 0.27, LC-ωPBE-D3(BJ) 0.44, CCSD(T) 0.29 (on 12). Between like-charged cases that differ only in the ion or the ligand, the 104 changes were off by 29% of their measured mean size, and 99% of the 83 of 0.2 V or more had the right sign. Within one oxidation state, the 46 changes were off by 18% of their measured mean size, and 100% of the 35 of 0.2 V or more had the right sign. The check of ωB97M-V, whose marks were 0.3 V, 50% and 85%, was missed."], "members": [{"member": "n = 1", "note": "[Ni(NH₃)(H₂O)₅]³⁺ + e⁻ ⇌ [Ni(NH₃)(H₂O)₅]²⁺.", "ωB97M-V": 3.41, "PBE0-D3(BJ)": 3.17, "r²SCAN-D4": 2.53, "LC-ωPBE-D3(BJ)": 3.15}, {"member": "n = 2", "note": "[Ni(NH₃)₂(H₂O)₄]³⁺ + e⁻ ⇌ [Ni(NH₃)₂(H₂O)₄]²⁺.", "ωB97M-V": 2.97, "PBE0-D3(BJ)": 2.73, "r²SCAN-D4": 2.15, "LC-ωPBE-D3(BJ)": 2.68}, {"member": "n = 3", "note": "[Ni(NH₃)₃(H₂O)₃]³⁺ + e⁻ ⇌ [Ni(NH₃)₃(H₂O)₃]²⁺.", "ωB97M-V": 2.56, "PBE0-D3(BJ)": 2.29, "r²SCAN-D4": 1.74, "LC-ωPBE-D3(BJ)": 2.25}, {"member": "n = 4", "note": "[Ni(NH₃)₄(H₂O)₂]³⁺ + e⁻ ⇌ [Ni(NH₃)₄(H₂O)₂]²⁺.", "ωB97M-V": 2.16, "PBE0-D3(BJ)": 1.88, "r²SCAN-D4": 1.35, "LC-ωPBE-D3(BJ)": 1.83}, {"member": "n = 5", "note": "[Ni(NH₃)₅(H₂O)]³⁺ + e⁻ ⇌ [Ni(NH₃)₅(H₂O)]²⁺.", "ωB97M-V": 1.96, "PBE0-D3(BJ)": 1.66, "r²SCAN-D4": 1.13, "LC-ωPBE-D3(BJ)": 1.57}, {"member": "n = 6", "note": "[Ni(NH₃)₆]³⁺ + e⁻ ⇌ [Ni(NH₃)₆]²⁺.", "ωB97M-V": 1.91, "PBE0-D3(BJ)": 1.6, "r²SCAN-D4": 1.08, "LC-ωPBE-D3(BJ)": 1.51}], "agreement": {"margin": 0.05, "all methods": {"on_each_member's_sign": {"agree": 6, "disagree": 0}, "on_each_pair's_order": {"agree": 14, "disagree": 0, "too_close_to_tell": 1}}, "PBE0-D3(BJ) against ωB97M-V": {"on_each_member's_sign": {"agree": 6, "disagree": 0}, "on_each_pair's_order": {"agree": 14, "disagree": 0, "too_close_to_tell": 1}, "mean_difference": -0.273, "mean_absolute_difference_as_percent_of_the_mean_size": 11.0, "mean_absolute_difference_in_changes_between_members_as_percent_of_their_mean_size": 4.9}, "r²SCAN-D4 against ωB97M-V": {"on_each_member's_sign": {"agree": 6, "disagree": 0}, "on_each_pair's_order": {"agree": 14, "disagree": 0, "too_close_to_tell": 1}, "mean_difference": -0.832, "mean_absolute_difference_as_percent_of_the_mean_size": 33.3, "mean_absolute_difference_in_changes_between_members_as_percent_of_their_mean_size": 3.6}, "LC-ωPBE-D3(BJ) against ωB97M-V": {"on_each_member's_sign": {"agree": 6, "disagree": 0}, "on_each_pair's_order": {"agree": 14, "disagree": 0, "too_close_to_tell": 1}, "mean_difference": -0.33, "mean_absolute_difference_as_percent_of_the_mean_size": 13.2, "mean_absolute_difference_in_changes_between_members_as_percent_of_their_mean_size": 9.3}}}]}